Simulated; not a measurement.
{"formula": "Nb8V", "space_group": "I4/mmm", "property": "relaxed structure and formation energy", "method": {"name": "r²SCAN", "program": "dft", "known_error": "On magnetic metals in our tests, it missed measured formation enthalpies by 0.08 eV per atom and volumes by 2% on average. Its competing phases and elements may have used one too. Put on one zero, their energies agreed within 0.13 meV per atom in nine of ten, but about one magnetic run in fifty ended in another state."}, "notes": ["A learned potential took the relaxation's first steps, and DFT finished it. No distortion of lower symmetry was looked for, except any that an order of spins or orbitals brings, so the crystal may be unstable against one.", "The hull is built from a list of measured and predicted phases of these elements, in the same method. Most of those were relaxed by a learned potential and then loosely by DFT, which in a few left the potential's cell as it was.", "In our tests the cohesive energies of 22 transition metals missed by 0.4 eV per atom on average, and a compound carries its elements' errors in proportion.", "The states at the Fermi level are averaged over about 0.1 eV.", "A label such as Nb1 counts that element's sites, in the structure's order.", "The formation energy is relative to bcc Nb and bcc V.", "Our list of phases has no other structure of this formula, so none was compared.", "r²SCAN can give a metal moments that are too large, or that the real one lacks, and can choose the wrong order."], "caution": "Some of these results are doubtful; see the notes after them.", "structure": {"cell": {"a": 9.827, "c": 3.287}, "sites": [["Nb", "8h", 0.3365, 0.3365, 0], ["Nb", "8i", 0.33, 0, 0], ["V", "2a", 0, 0, 0]], "relaxed_in": "r²SCAN", "before_relaxation": {"source": "a calculated one from the Alexandria database", "space_group": "I4/mmm", "cell": {"a": 9.874, "c": 3.281}, "sites": [["Nb", "8h", 0.3379, 0.3379, 0], ["Nb", "8i", 0.3307, 0, 0], ["V", "2a", 0, 0, 0]]}}, "values": {"formation_energy_eV_per_atom": 0.013, "energy_above_hull_meV_per_atom": 24, "cohesive_energy_eV_per_atom": 6.22, "band_gap_eV": 0.0, "states_at_fermi_level_per_eV_per_atom": 1.23, "unenhanced_sommerfeld_coefficient_mJ_per_K2_per_mol_of_atoms": 2.9, "density_g_per_cm3": 8.31, "volume_Å3_per_atom": 17.63, "magnetic_order": "antiferromagnetic", "kind_of_order_is_decided_in_this_method": true, "net_moment_μB_per_formula_unit": 0.0, "dimensions_of_bonding": 3, "is_polar": false, "nearest_neighbours_Å": {"Nb–V": 2.8, "Nb–Nb": 2.82}, "neighbours": {"Nb1": "2 V at 2.80 Å and 12 Nb at 2.82 to 3.31 Å", "Nb2": "13 Nb (8 at 2.82 to 2.88 and 5 at 3.29 to 3.34 Å) and 1 V at 3.24 Å", "V": "12 Nb (8 at 2.80 and 4 at 3.24 Å) and 2 V at 3.29 Å"}, "lowest_mixture_of_other_formulas": [{"formula": "Nb", "share_of_atoms": 0.833}, {"formula": "NbV2", "space_group": "P6_3/mmc", "share_of_atoms": 0.167, "formation_energy_eV_per_atom": -0.063, "structure_is_by_analogy": true}], "energy_above_that_mixture_meV_per_atom": 24}, "notes_on_the_results": {"notes": ["The relaxed crystal is itself among the listed phases, one from Alexandria.", "A non-collinear magnetic order, of which none was calculated, is likely to be lower."]}, "run_times": {"relaxation_and_ground_state": ["The learned potential PET-OMat, first guess at the structure, which DFT may not use (9 atoms): 9 s on 4 vCPUs (AMD EPYC).", "r²SCAN single point, 4 runs: from 7 s (9 atoms, 192 k-points, light settings) to 26 s (18 atoms, 96 k-points, spin-polarised, light settings) on 4 vCPUs (AMD EPYC), summing to 56 s.", "r²SCAN single point, 8 runs (spin-polarised): from 13 s (18 atoms, 96 k-points, light settings) to 69 s (36 atoms, 192 k-points) on 16 vCPUs (AMD EPYC), summing to 3.8 min.", "r²SCAN relaxation, 6 runs (spin-polarised): from 12 s (9 atoms, 648 k-points, 4 steps) to 1.9 min (36 atoms, 192 k-points, 4 steps) on 16 vCPUs (AMD EPYC), summing to 4.6 min.", "r²SCAN relaxation, 3 runs (spin-polarised): from 6.8 min (18 atoms, 288 k-points, 4 steps) to 3.7 h (36 atoms, 144 k-points, 9 steps) on 32 vCPUs, summing to 4.2 h.", "r²SCAN relaxation (18 atoms, 120 k-points, spin-polarised, 6 steps): 8.3 min on 16 vCPUs (AMD EPYC).", "r²SCAN single point, 2 runs (36 atoms, 144 k-points, spin-polarised): 8.2 to 42 min each on 32 vCPUs.", "r²SCAN single point, 2 runs (18 atoms, 288 k-points, spin-polarised): 3.9 to 4.3 min each on 16 vCPUs (AMD EPYC).", "r²SCAN single point with band energies (36 atoms, 192 k-points, bands at 131 k-points, spin-polarised): 3.6 min on 16 vCPUs (AMD EPYC).", "Together these used 168 vCPU-hours."]}}